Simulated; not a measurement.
{"formula": "C20H16Cl2N4O8Pt", "space_group": "P-1", "property": "relaxed structure and formation energy", "method": {"name": "r²SCAN+rVV10", "program": "dft", "known_error": "On molecular and organic crystals with hydrogen in our tests, none with a Hubbard U, it put 14 formation energies 0.1 eV per atom below their measured enthalpies, and made volumes 5% too small, on average. Its competing phases and elements may have used any of our builds. Put on one zero, their energies agreed within 0.13 meV per atom in nine of ten, but about one magnetic run in fifty ended in another state."}, "notes": ["The values with spin–orbit coupling rest on a further run, with no atom moved. All the others leave it out.", "The hull is built from a list of measured and predicted phases of these elements, in the same method. Most of those were relaxed by a learned potential and then loosely by DFT, which in a few left the potential's cell as it was.", "In our tests the cohesive energies of 22 transition metals missed by 0.4 eV per atom on average, and a compound carries its elements' errors in proportion.", "The formation energy leaves out zero-point energy, which matters with so much hydrogen.", "The cohesive energy is relative to free atoms, and not to free molecules.", "An organic compound can lie far above the hull and still keep, since its bonds change only over high barriers.", "The groups are judged by their atoms' distances, and leave out bonds to metals.", "A label such as N1 counts that element's sites, in the structure's order.", "The formation energy is relative to N₂ molecules, H₂ molecules, fcc Pt, graphite, O₂ molecules and Cl₂ molecules.", "Our list of phases has no other structure of this formula, so none was compared.", "In a crystal of molecules, the gap in r²SCAN+rVV10 was typically 35 to 45% narrower than by G₀W₀ in our tests.", "With spin–orbit coupling a gap in r²SCAN+rVV10 is usually too narrow, so it needn't be nearer the real one than the gap without."], "values": {"formation_energy_eV_per_atom": -0.055, "energy_above_hull_meV_per_atom": 545, "cohesive_energy_eV_per_atom": 4.81, "band_gap_eV": 2.69, "gap_is_direct": false, "least_direct_gap_eV": 2.79, "density_g_per_cm3": 2.31, "volume_Å3_per_atom": 9.97, "magnetic_order": "none", "formation_energy_with_spin_orbit_eV_per_atom": -0.054, "band_gap_with_spin_orbit_eV": 2.56, "least_direct_gap_with_spin_orbit_eV": 2.67, "covalent_groups_of_non_metals_per_formula_unit": {"C10H8N2": 2, "ClO4": 2}, "dimensions_of_bonding": 0, "is_polar": false, "nearest_neighbours_Å": {"H–C": 1.08, "N–C": 1.34, "O–Cl": 1.45, "N–Pt": 2.02}, "neighbours": {"N1 and N2": "2 C at 1.34 to 1.36 Å (119° apart) and 1 Pt at 2.02 to 2.03 Å", "H1, H2, H3, H4, H5, H6, H7 and H8": "1 C at 1.08 Å", "Pt": "4 N (2 at 2.02 and 2 at 2.03 Å) [PtN₄ square, angles 79 to 101°]", "C1 and C7": "1 H at 1.08 Å, 1 N at 1.34 Å and 1 C at 1.38 to 1.39 Å (N–C–C 122°)", "C2, C4, C5, C8, C9 and C10": "1 H at 1.08 Å and 2 C at 1.38 to 1.39 Å (C–C–C 119°)", "C3 and C6": "1 N at 1.36 Å and 2 C at 1.39 to 1.45 Å", "O1, O2, O3 and O4": "1 Cl at 1.45 to 1.46 Å", "Cl": "4 O (3 at 1.45 and 1 at 1.46 Å)"}, "lowest_mixture_of_other_formulas": [{"formula": "C", "share_of_atoms": 0.324}, {"formula": "NH4HCO3", "space_group": "Pccn", "share_of_atoms": 0.294, "formation_energy_eV_per_atom": -0.965, "structure_is_from": "the Materials Project"}, {"formula": "NH4Cl", "space_group": "P-43m", "share_of_atoms": 0.235, "formation_energy_eV_per_atom": -0.706, "structure_is_from": "the Materials Project"}, {"formula": "CO2", "space_group": "Pa-3", "share_of_atoms": 0.088, "formation_energy_eV_per_atom": -1.384, "structure_is_from": "the Materials Project"}, {"formula": "C3H3O3N3", "space_group": "C2/c", "share_of_atoms": 0.039, "formation_energy_eV_per_atom": -0.711, "structure_is_from": "the Materials Project"}, {"formula": "Pt", "share_of_atoms": 0.02}], "energy_above_that_mixture_meV_per_atom": 545}, "structure": {"cell": {"a": 7.684, "b": 8.562, "c": 9.003, "alpha": 73.1, "beta": 86.58, "gamma": 64.17}, "sites": [["N", "2i", 0.1041, 0.8888, 0.8245], ["N", "2i", 0.1983, 0.0952, 0.925], ["H", "2i", 0.0325, 0.6729, 0.8895], ["H", "2i", 0.1133, 0.5963, 0.6424], ["H", "2i", 0.2481, 0.772, 0.4395], ["H", "2i", 0.247, 0.1549, 0.121], ["H", "2i", 0.307, 0.0147, 0.498], ["H", "2i", 0.3766, 0.188, 0.5769], ["H", "2i", 0.4429, 0.3131, 0.9925], ["H", "2i", 0.4989, 0.3419, 0.7124], ["Pt", "1a", 0, 0, 0], ["C", "2i", 0.0857, 0.7504, 0.7979], ["C", "2i", 0.1358, 0.7059, 0.6602], ["C", "2i", 0.1912, 0.9769, 0.7202], ["C", "2i", 0.2119, 0.8036, 0.5485], ["C", "2i", 0.2435, 0.9384, 0.5804], ["C", "2i", 0.2437, 0.0943, 0.777], ["C", "2i", 0.2748, 0.1674, 0.0002], ["C", "2i", 0.3503, 0.1834, 0.6971], ["C", "2i", 0.3861, 0.2543, 0.928], ["C", "2i", 0.4191, 0.2676, 0.7726], ["O", "2i", 0.092, 0.5275, 0.1622], ["O", "2i", 0.2521, 0.5154, 0.3855], ["O", "2i", 0.3311, 0.247, 0.3153], ["O", "2i", 0.4223, 0.4717, 0.1617], ["Cl", "2i", 0.2744, 0.4417, 0.2558]], "relaxed_in": "r²SCAN+rVV10", "before_relaxation": {"source": "a measured one from the Crystallography Open Database", "space_group": "P-1", "cell": {"a": 7.811, "b": 8.621, "c": 9.054, "alpha": 72.97, "beta": 86.55, "gamma": 64.96}, "sites": [["N", "2i", 0.1036, 0.8897, 0.8259], ["N", "2i", 0.1963, 0.0954, 0.9268], ["H", "2i", 0.0392, 0.6829, 0.8751], ["H", "2i", 0.1217, 0.6119, 0.6466], ["H", "2i", 0.2407, 0.7811, 0.4575], ["H", "2i", 0.2502, 0.1592, 0.1051], ["H", "2i", 0.2956, 0.005, 0.5116], ["H", "2i", 0.373, 0.1858, 0.5983], ["H", "2i", 0.4358, 0.3007, 0.9853], ["H", "2i", 0.4861, 0.3281, 0.7239], ["Pt", "1a", 0, 0, 0], ["C", "2i", 0.0865, 0.7509, 0.7996], ["C", "2i", 0.1373, 0.7067, 0.6632], ["C", "2i", 0.1895, 0.9779, 0.722], ["C", "2i", 0.2114, 0.8052, 0.5518], ["C", "2i", 0.2414, 0.9404, 0.5831], ["C", "2i", 0.2424, 0.095, 0.7795], ["C", "2i", 0.273, 0.1673, 0.0017], ["C", "2i", 0.3484, 0.1824, 0.7007], ["C", "2i", 0.3843, 0.2526, 0.9307], ["C", "2i", 0.418, 0.2651, 0.7761], ["O", "2i", 0.0915, 0.5286, 0.169], ["O", "2i", 0.2571, 0.517, 0.3855], ["O", "2i", 0.3277, 0.2557, 0.3153], ["O", "2i", 0.4106, 0.4809, 0.1594], ["Cl", "2i", 0.2713, 0.4472, 0.2576]]}}, "measured": ["Measured at 85 K: a = 7.811 Å, b = 8.621 Å, c = 9.054 Å, α = 72.97°, β = 86.55° and γ = 64.96° (Clare et al., Acta Crystallographica E, 2005; COD 2207078). The relaxed volume is 3.5% smaller. In the measured cell, the relaxed fractional coordinates put every atom but H within 0.10 Å of its measured place, and every H within 0.20 Å. A measured place of H is often rough, above all where it was found with X-rays, which hardly see H and put it too near the atom that it is bonded to."], "notes_on_the_results": {"notes": ["DFT reaches this structure both by itself and after a learned potential has taken the relaxation's first steps. No distortion of lower symmetry was looked for, except any that an order of spins or orbitals brings, so the crystal may be unstable against one.", "The strongest bonds, judged by their lengths, form separate PtC₂₀N₄H₁₆ and ClO₄ groups, and the shortest contact between those is H–O at 2.25 Å. Between atoms other than H it is N–O at 2.91 Å.", "No moments survive from a start with parallel spins.", "The band gap is indirect, from the zone-boundary point k = (0, 0.5, 0) to the zone-boundary point k = (0.5, 0, −0.5). The least direct gap lies at the zone-boundary point k = (0.5, 0.5, 0). Here k is in the reciprocal axes of the conventional cell."]}, "run_times": {"relaxation_and_ground_state": ["The learned potential PET-MAD, first guess at the structure, which DFT may not use (51 atoms): 49 s on 4 vCPUs (AMD EPYC).", "r²SCAN+rVV10 single point, 3 runs (51 atoms): from 6 s (18 k-points) to 14 s (3×3×3 k-mesh, spin-polarised) on 16 vCPUs (AMD EPYC), summing to 33 s.", "r²SCAN+rVV10 relaxation, 4 runs (51 atoms): from 19 s (18 k-points, 9 steps) to 33 s (18 k-points, 11 steps) on 16 vCPUs (AMD EPYC), summing to 1.7 min.", "r²SCAN+rVV10 single point with band energies, 3 runs (51 atoms, 3×3×3 k-mesh): from 14 s (bands at 30 k-points) to 25 s (bands at 107 k-points) on 16 vCPUs (AMD EPYC), summing to 56 s.", "r²SCAN+rVV10+SOC single point with band energies, 2 runs (51 atoms, 18 k-points): 27 s (with a search for the band edges over many further k-points) and 29 s (bands at 13 k-points) on 16 vCPUs (AMD EPYC).", "Together these used 69 vCPU-minutes."]}}